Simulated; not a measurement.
{"material": "amorphous Nb₅₁Ta₄₉ oxide", "nominal_atomic_percent": {"Nb": 14.57, "O": 71.43, "Ta": 14.0}, "how_its_cells_were_made": "The learned potential PET-MAD-S 1.6 cooled 6 melts of about 98 atoms (starting temperature 4000 to 4400 K) at 89 to 98 K/ps, with its pressure corrected to DFT's, to 45% of their starting temperature, and then to 300 K in a few ps. VASP, in r²SCAN+rVV10 without spin, then relaxed each glass's atoms and volume at 0 K. Springs kept the hot anions from pairing. So fast a quench leaves more disorder than a real glass has, and the composition may really crystallise or unmix.", "cell": "Number 2 of 6. One cell's values scatter about the glass's.", "atoms_in_the_cell": {"Nb": 14, "O": 70, "Ta": 14}, "structure": {"method": "A learned potential's quench, last relaxed in r²SCAN+rVV10 by our DFT code.", "cubic_cell_side_angstrom": 11.095, "positions_angstrom": {"Nb": [[2.07, 2.06, 3.56], [3.24, 4.41, 1.22], [6.49, 3.2, 4.81], [7.56, 6.55, 7.7], [10.25, 0.72, 2.16], [9.88, 5.05, 9.19], [4.22, 0.05, 6.1], [8.56, 5.97, 4.2], [1.14, 8.93, 6.39], [5.02, 4.89, 7.56], [1.61, 5.34, 7.64], [10.5, 9.14, 9.5], [8.38, 1.99, 7.85], [8.26, 9.11, 3.19]], "O": [[1.1, 7.84, 1.86], [5.64, 6.36, 8.45], [3.05, 4.32, 8.42], [1.64, 4.43, 5.83], [7.13, 1.06, 8.85], [9.76, 2.74, 2.0], [2.42, 9.85, 0.9], [6.34, 7.11, 10.93], [7.3, 2.42, 6.27], [5.12, 10.62, 1.33], [6.99, 10.54, 3.23], [4.96, 5.0, 1.76], [4.02, 8.35, 10.68], [8.37, 0.03, 6.93], [4.41, 10.37, 4.26], [1.74, 1.32, 0.25], [0.51, 10.6, 9.73], [8.66, 3.68, 8.6], [0.8, 8.31, 4.7], [7.1, 7.63, 3.72], [10.0, 1.37, 8.65], [8.81, 4.03, 4.77], [8.22, 6.72, 5.76], [4.81, 3.91, 5.59], [0.66, 5.61, 9.26], [1.47, 3.58, 1.6], [10.55, 5.71, 4.84], [3.86, 1.43, 7.39], [2.61, 1.25, 5.01], [10.17, 0.88, 0.32], [8.97, 9.63, 4.85], [2.64, 6.02, 0.54], [6.19, 9.79, 9.91], [6.42, 2.25, 3.18], [9.57, 5.25, 0.07], [3.66, 1.31, 2.35], [3.25, 3.68, 3.41], [8.83, 9.96, 9.29], [10.87, 3.32, 10.39], [8.01, 5.98, 9.58], [4.93, 7.91, 2.02], [3.64, 3.35, 10.92], [7.32, 8.39, 7.68], [9.35, 0.99, 3.87], [1.17, 8.11, 10.04], [0.27, 10.68, 5.89], [3.55, 5.86, 6.61], [6.76, 4.99, 4.0], [10.78, 8.85, 7.69], [2.02, 6.0, 3.71], [0.94, 0.71, 2.7], [9.65, 7.89, 10.77], [5.29, 3.35, 8.62], [5.61, 10.43, 7.07], [9.52, 6.36, 7.86], [0.48, 2.94, 4.17], [5.29, 1.37, 5.03], [9.69, 10.03, 2.2], [10.75, 5.47, 2.32], [2.79, 9.82, 6.54], [9.57, 7.51, 3.29], [4.57, 6.32, 4.19], [7.57, 8.65, 1.25], [10.97, 4.28, 7.41], [6.8, 4.99, 6.8], [1.51, 7.16, 7.09], [1.74, 2.08, 8.85], [4.07, 0.83, 10.11], [9.89, 2.13, 6.23], [7.73, 5.98, 1.95]], "Ta": [[3.28, 5.09, 4.83], [5.79, 6.42, 2.76], [9.67, 0.2, 5.55], [10.62, 3.84, 5.52], [5.68, 8.84, 0.42], [3.64, 2.36, 9.02], [3.26, 0.39, 0.67], [0.28, 1.45, 9.92], [5.42, 0.47, 3.21], [10.73, 4.0, 1.15], [2.3, 7.98, 0.32], [0.42, 6.94, 3.33], [7.14, 10.22, 8.37], [8.17, 6.85, 0.29]]}}, "density": {"method": "The volume that VASP's r²SCAN+rVV10 gave after the learned potential's quench.", "known_error": "It was 4% from the measured density (root mean square) in 45 oxide glasses and dense films.", "g_per_cm3": 6.02}, "thermal_conductivity": {"method": "Calculated by the harmonic theory of Allen and Feldman, in r²SCAN+rVV10 without spin, by our plane-wave PAW DFT code. That relaxed the cell's atoms again at its volume, to 0.003 eV/Å, and found its force constants by perturbation theory, at 500 eV and Γ. They were interpolated to 4×4×4 wavevectors, with the long-ranged forces of the Born charges. A mode's diffusivity sums its couplings to the others by the heat flux, and we gave that sum's delta function a Gaussian's standard deviation of 1.1 meV, which is four spacings of the lower half of the modes. The modes have Bose–Einstein statistics, and the structure is frozen at every temperature. Anharmonicity, the long free paths of sound waves, any electrons' heat and a film's interfaces are left out.", "known_error": "It usually reads low, and it failed its check on films. For about 55 bulk oxide glasses at room temperature, it gave a median 0.8 of the measured value, and 0.65 to 1.1 for eight in ten. About a quarter of those were measured as diffusivities, which we multiplied by our own heat capacities. For 19 oxide and nitride films the median was 0.8 too, but that range was 0.5 to 1.6, and it predicted the changes between one laboratory's films no better than assuming none. In–Zn and In–Ga–Zn oxides read 0.45 to 0.75, and no oxide of Hf or Zr could be checked. Other temperatures are nearly unchecked, and the cold values can be much lower still, as Si₃N₄'s was at 100 K.", "at_300_k_w_per_m_k": 0.776, "along_x_y_and_z_at_300_k_w_per_m_k": [0.786, 0.816, 0.728], "by_temperature_w_per_m_k": {"100 K": 0.4, "150 K": 0.547, "200 K": 0.649, "250 K": 0.723, "300 K": 0.776, "400 K": 0.846, "500 K": 0.885, "600 K": 0.91}}, "dielectric_response": {"method": "Perturbation theory in r²SCAN+rVV10 by our DFT code, on a shifted 2×2×2 mesh, with the ions' part from the harmonic modes at Γ. One soft mode can dominate that part in a cell.", "known_error": "These weren't themselves checked against measurements. In 356 oxide cells both constants were a median 2% above those of a method in VASP, whose static constant erred by about 25% against measured oxides. That one was 1.6 to 1.8 times too high for five of nine films with much La or Zr, and only 0.4 to 0.6 of the four highest measured constants, those of Nb₂O₅, SrTa₂O₆, LaLuO₃ and a bismuth borate.", "electronic_dielectric_constant": 4.63, "static_dielectric_constant": 25.5, "mean_born_charges_e": {"Nb": 6.33, "O": -2.62, "Ta": 6.76}}, "run_times": ["r²SCAN+rVV10 relaxation, perturbation theory with a field and Allen–Feldman sums in our DFT code (98 atoms): 640 s on 16 vCPUs (AMD EPYC)."]}